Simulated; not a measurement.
{"formula": "Sr8Mn2FeN8", "space_group": "C2/m", "property": "surface energy and work function", "of": {"face": "(0 1 0)", "termination": "Sr8Mn2FeN8, with Sr8Mn2FeN8 at 2.65 Å beneath it as cut"}, "method": {"name": "r²SCAN on a slab", "program": "dft", "known_error": "In our r²SCAN tests on four faces of Fe and Ni, work functions were 0.25 to 1.0 eV too low, and Fe's mean surface energy matched measurement; other magnets' are untested."}, "notes": ["The slab was started in the crystal's magnetic order, and no other was tried at the face.", "The surface stress is rough: in our test on one face of a metal, it went from 0.8 to 1.9 N/m with the mesh and the thickness.", "The moments are sizes, for each element's outermost atoms, however deep those lie. Each is within a sphere whose radius is about 0.4 of its atom's shortest bond, so a change in that bond at the face changes the value by that alone.", "The cut breaks 11.8 Sr–N (2.66 to 2.69 Å) bonds per nm², for the two new faces together.", "The slab is bare and stoichiometric. A learned potential (PET-OMat) chose its cut and starting positions, from which r²SCAN relaxed it. A reconstruction may have been missed, and no other thickness was tried.", "The remaining notes are on the crystal's structure and ground state.", "r²SCAN can give a metal moments that are too large, or that the real one lacks, and can choose the wrong order."], "caution": "The crystal's structure or ground state is in some doubt; see the notes after the results.", "structure": {"cell": {"a": 18.745, "b": 5.308, "c": 7.527, "beta": 106.21}, "sites": [["Sr", "4i", 0.0964, 0, 0.4667], ["Sr", "4i", 0.1667, 0, 0.9667], ["Sr", "4i", 0.3008, 0, 0.6929], ["Sr", "4i", 0.472, 0, 0.2446], ["Mn", "4i", 0.3122, 0, 0.2929], ["Fe", "2a", 0, 0, 0], ["N", "4i", 0.0251, 0, 0.7825], ["N", "4i", 0.2247, 0, 0.3289], ["N", "4i", 0.3225, 0, 0.075], ["N", "4i", 0.3923, 0, 0.4864]], "relaxed_in": "r²SCAN", "starting_structure": "a calculated one from the Materials Project", "slab": {"atoms": 76, "thickness_A": 10.6, "surface_cell": {"a": 7.53, "b": 18.15, "gamma": 82.7}}}, "values": {"surface_energy_J_per_m2": 0.72, "work_function_eV": 2.65, "tensile_surface_stress_averaged_over_directions_N_per_m": 0.9, "outer_atoms_move_out_from_slab_middle_A": {"Sr": {"least": -0.1, "greatest": 0.05}, "N": -0.1, "Mn": -0.13, "Fe": -0.07}, "moment_within_spheres_of_topmost_atoms_μB": {"Mn": 0.41, "Fe": 2.55}, "their_moment_within_spheres_in_the_crystal_μB": {"Mn": 1.21, "Fe": 2.5}}, "ground_state": {"method": "r²SCAN", "program": "dft", "energy_above_hull_meV_per_atom": 0, "magnetic_order": "ferrimagnetic", "kind_of_order_is_decided_in_this_method": false}, "notes_on_the_results": {"notes": ["The remaining notes are on the crystal's structure and ground state.", "The magnetic order is undecided, since the lowest states are too close to rank with confidence.", "Without a U, r²SCAN may turn an insulating nitride with moments into a metal: in our tests HSE06 opened a gap of over 0.3 eV in 12 of 40 such metals."]}, "run_times": {"this_property": ["The learned potential PET-OMat, first guess at the structure, which DFT may not use (19 atoms): 11 s on 4 vCPUs (AMD EPYC).", "The learned potential PET-OMat, screening and relaxations of candidate slabs, 4 runs (at most 96 atoms): from 50 s (1 face) to 6.3 min (13 faces) on 16 vCPUs (AMD EPYC), summing to 10 min.", "r²SCAN relaxation in a fixed cell, 4 runs (spin-polarised, cell with vacuum): from 4.0 min (38 atoms, 35 k-points, 7 steps) to 14 min (76 atoms, 20 k-points, 12 steps) on 16 vCPUs (AMD EPYC), summing to 28 min.", "r²SCAN single point, 7 runs (spin-polarised): from 2.4 min (19 atoms, 624 k-points) to 5.0 min (38 atoms, 88 k-points, cell with vacuum) on 16 vCPUs (AMD EPYC), summing to 29 min.", "r²SCAN single point (76 atoms, 48 k-points, spin-polarised, cell with vacuum): 9.7 min on 32 vCPUs (AMD EPYC).", "Together these used 23 vCPU-hours.", "These runs were for 4 cuts of its faces together."]}}